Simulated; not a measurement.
{"formula": "Rb3PaGe2Te6", "space_group": "C2/m", "property": "electric field gradients and quadrupole couplings", "method": {"name": "r²SCAN+rVV10", "program": "dft", "known_error": "In our tests on 74 crystals, 83 quadrupole couplings of various elements lay typically 10% from the measured ones, and within 25% four times in five, though small ones can be far off."}, "notes": ["The gradients are for atoms at rest. Vzz is the tensor's principal value of largest size. A coupling is the size of eQVzz/h, for the isotope's tabulated quadrupole moment Q (Stone, IAEA, INDC(NDS)-0833, 2021). A site's number counts its element's sites in the structure's order. The gradients are calculated with harder PAW data than usual, which can change the gradients at elements other than Pa by about a tenth.", "Spin–orbit coupling is left out, which can move the gradients at and beside Pa and Te. In our tests it moved some heavy elements' by next to nothing, and Bi's in Bi₂Se₃ by over half.", "The remaining notes are on the crystal's structure and ground state.", "Few compounds of Pa have been made, so a missing competing phase is likelier than usual.", "Without spin–orbit coupling, a narrow gap in r²SCAN+rVV10 of a compound of Sb, Te, Hg or Tl can be too wide as well as too narrow.", "With spin–orbit coupling a gap in r²SCAN+rVV10 is usually too narrow, so it needn't be nearer the real one than the gap without."], "structure": {"cell": {"a": 7.719, "b": 13.364, "c": 8.687, "beta": 107.19}, "sites": [["Rb", "2a", 0, 0, 0], ["Rb", "4g", 0, 0.3311, 0], ["Pa", "2d", 0, 0.5, 0.5], ["Ge", "4h", 0, 0.1662, 0.5], ["Te", "4i", 0.2328, 0, 0.6925], ["Te", "8j", 0.2295, 0.3342, 0.6916]], "relaxed_in": "r²SCAN+rVV10", "starting_structure": "a calculated one from the Alexandria database"}, "values": {"sites": {"Rb1": {"Vzz_1e21_V_per_m2": -4.07, "asymmetry": 0.01, "isotope": "87Rb", "quadrupole_coupling_size_MHz": 13.1, "highest_NQR_line_MHz": 6.56}, "Rb2": {"Vzz_1e21_V_per_m2": -4.05, "asymmetry": 0.0, "isotope": "87Rb", "quadrupole_coupling_size_MHz": 13.1, "highest_NQR_line_MHz": 6.54}, "Pa": {"Vzz_1e21_V_per_m2": 14.8, "asymmetry": 0.02, "Vzz_axis": "at 58° to its shortest bond (to Te)"}, "Ge": {"Vzz_1e21_V_per_m2": -1.6, "asymmetry": 0.02, "isotope": "73Ge", "quadrupole_coupling_size_MHz": 7.57, "highest_NQR_line_MHz": 1.26}, "Te1": {"Vzz_1e21_V_per_m2": -16.5, "asymmetry": 0.04}, "Te2": {"Vzz_1e21_V_per_m2": -16.3, "asymmetry": 0.07}}}, "ground_state": {"method": "r²SCAN+rVV10", "program": "dft", "energy_above_hull_meV_per_atom": 37, "magnetic_order": "none"}, "run_times": {"this_property": ["r²SCAN+rVV10 single point with electric field gradients (12 atoms, 100 k-points, 800 eV cutoff): 58 s on 16 vCPUs (Intel Xeon)."]}}